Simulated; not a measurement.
{"formula": "Sc4Rh2Ga", "space_group": "R-3m", "property": "optical response and colour of a metal", "method": {"name": "r²SCAN", "program": "dft", "known_error": "In our tests on 21 metals, its reflectance near 633 nm missed the measured one by 4 percentage points in the median, but by 19 to 28 in copper, TiN and AuAl₂, and in an earlier test by 38 in VN."}, "notes": ["The spectrum is that of independent particles, without local fields or spin–orbit coupling. The free electrons' damping isn't calculated, but taken as 0.1 eV. The transitions between bands are smeared by 0.1 eV, and their lifetimes, which would smooth peaks and dips, are left out.", "A reflectance is a flat surface's at normal incidence, and the colour is that of its mirror reflection in daylight. They and ε are means over polarisations. The film is free-standing and has that mean ε, and the sunlight is AM1.5G. The sphere is far smaller than the wavelength, and a value for a range is a mean over photon energy. The dip is the lowest clear local minimum from 390 to 750 nm, and its place is only rough.", "The lowest plasmon is taken as the first energy at which ε₁ rises through zero with an ε₂ under 2, or under 5 if that zero is sharp. The strongest peak of energy loss can lie far higher. Over 8 eV ε₁ often grazes zero, so the plasmon can be many eV wide, and another zero could have counted. Its energy hasn't been tested against measurement."], "structure": {"cell": {"a": 4.587, "c": 22.036}, "sites": [["Sc", "6c", 0, 0, 0.1299], ["Sc", "6c", 0, 0, 0.3825], ["Rh", "6c", 0, 0, 0.2538], ["Ga", "3a", 0, 0, 0]], "relaxed_in": "r²SCAN", "starting_structure": "a calculated one from the Alexandria database"}, "values": {"unscreened_plasma_energy_of_free_electrons_eV": 2.96, "least_unscreened_plasma_energy_over_polarisations_eV": 2.81, "polarisation_of_plasmon_and_onset": "along c", "lowest_plasmon_eV": 13.15, "interband_onset_eV": null, "reflectance_percent": {"450 nm": 40, "550 nm": 41, "633 nm": 51, "650 nm": 51}, "permittivity_at_633_nm": {"ε1": -0.58, "ε2": 15}, "dip_in_reflectance": {"wavelength_nm": 420, "reflectance_percent": 38}, "interband_ε2": {"0.5 eV": 52, "0.75 eV": 47, "1 eV": 34, "1.25 eV": 29, "1.5 eV": 20, "2 eV": 15, "3 eV": 11, "5 eV": 11}, "plasmonic_quality_−ε1/ε2_at_633_nm": 0.04, "colour_CIELAB": {"L*": 72, "a*": 7, "b*": 4, "C*": 8}, "sunlight_absorbed_by_an_opaque_piece_percent": 47, "daylight_through_a_10_nm_film_percent": 36, "width_of_hyperbolic_range_eV": 0.0, "absorption_of_a_small_sphere_in_water_um2_per_um3": {"400 to 700 nm": 17, "700 to 1350 nm": 6.3}, "mean_interband_ε2_from_800_to_2500_nm": 35}, "ground_state": {"method": "r²SCAN", "program": "dft", "energy_above_hull_meV_per_atom": 96, "magnetic_order": "none"}, "notes_on_the_results": {"notes": ["The free electrons' plasma energy is 2.96 eV (2.8 across c and 3.2 along c). The plasmon is given for light polarised along c, where the crystal conducts best. That polarisation's ε₁ first rises through zero at 0.42 eV, but with an ε₂ of 52 that is too damped to count as a plasmon. The lowest zero that is sharp, or has little loss, is the plasmon at 13.15 eV.", "Up to 8 eV, the mean ε₂ of the transitions between bands has a local peak of 16 at 3.6 eV. For light polarised along c, the ε₂ of the transitions between bands is already over 1 at 0.3 eV, the lowest energy that is looked at, so no onset is given. A clear window, in which it stays under 1 just above the plasmon, is looked for only where the plasmon lies under 5 eV.", "At 633 nm, by axis, ε is 0.73 + 17i across c and −3.2 + 13i along c. Depending on the polarisation, it reflects 50% across c and 52% along c, a contrast of 2 points.", "The absorption of a small sphere of it in water has no strong, clear peak between 0.5 and 5 eV, but rises to 47 μm² per μm³ by 5 eV. The sphere's plasmon needs ε₁ near −3.5 and a small ε₂.", "From 0.78 eV to 1.14 eV, ε₁ is negative for one polarisation and positive for another, and that is the widest of several such stretches. But to count as hyperbolic it has to be larger in size than ε₂ in both, and no such range is 0.05 eV wide. Within that stretch it comes nearest at 0.95 eV, where ε is 1.2 + 36i across c and −4.4 + 39i along c."]}, "run_times": {"this_property": ["r²SCAN single point with independent-particle optics (7 atoms, 500 k-points, 117 bands, k·p interpolation between the k-points): 79 s on 4 vCPUs (Intel Xeon)."]}}